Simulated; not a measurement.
{"formula": "CsBr", "space_group": "Pm-3m", "property": "the bulk modulus, at the volume where the RPA's energy is least", "method": {"name": "the RPA on the bulk modulus, starting from the crystal as relaxed in r²SCAN+rVV10", "program": "VASP 6.6.1; our DFT code", "by_quantity": ["bulk modulus: RPA"], "in_general": "Exact exchange plus correlation in the random-phase approximation (RPA), on r²SCAN's orbitals, at five volumes, without vibrations. The ground state's own method gives the curve's shape. Against measurements listed by Goldzak et al. (2022) and Levämäki et al. (2014), it missed on average by 2% for seven simple insulators, 4% for ten nonmagnetic transition metals and 7% for five soft metals. r²SCAN missed by 3, 8 and 6%. VASP gives the exchange and correlation energies, or our DFT code for a soft metal, and in a check the other repeats them. Our own scripts choose the cells, combine and extrapolate the runs, and fit the curve.", "caveats": ["The error is judged from the energies' scatter and their changes with the settings, and from the error of the volume, on which a modulus depends steeply. It leaves out the RPA's own error."]}, "notes": ["VASP calculated the energy by the RPA, with exact exchange, on r²SCAN's orbitals, at 31.66, 34.99, 38.67, 42.74 and 47.23 Å³ per atom.", "The error is judged from the energies' scatter and their changes with the settings, and from the error of the volume, on which a modulus depends steeply. It leaves out the RPA's own error. The calculations went as far as 125 k-points."], "structure": {"cell": {"a": 4.261}, "sites": [["Cs", "1a", 0, 0, 0], ["Br", "1b", 0.5, 0.5, 0.5]], "relaxed_in": "r²SCAN+rVV10", "starting_structure": "a measured one from the Crystallography Open Database"}, "values": {"bulk_modulus_by_the_RPA_in_GPa": 18}, "notes_on_the_results": {"notes": ["Bulk modulus by the RPA: 18 ± 2 GPa, at zero pressure and without vibrations. That is at 38.49 Å³ per atom, where its energy is least.", "From the same cells r²SCAN+rVV10 gives 18 GPa, at its own 38.67 Å³ per atom.", "At those volumes the RPA's energy lies 102, 21, 0, 21 and 73 meV per atom above the lowest of them, and r²SCAN+rVV10's figures are 108, 24, 0, 20 and 71.", "r²SCAN+rVV10's curve is scaled and tilted to fit the RPA's energies, which scatter about it by 0.6 meV per atom. The symmetry is kept, so nothing here tests whether the crystal is stable."], "on_the_method": {"uncertainty_of_the_calculation": {"bulk modulus": "1.1 GPa"}}}, "run_times": {"this_calculation": ["Our DFT code, r²SCAN+rVV10 relaxation in a fixed cell, 5 runs (2 atoms, 500 k-points, 1 step): 2 to 3 s each on 4 vCPUs, summing to 14 s."]}}